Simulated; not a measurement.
{"formula": "C30H24CuN6O10S2", "space_group": "P-1", "property": "refractive index and optical absorption", "method": {"name": "r²SCAN+rVV10 by independent particles, moved to HSE06's gap, without excitons, local fields, phonons or spin–orbit coupling", "program": "dft", "known_error": "We have no test on magnets, and in our tests on 54 other crystals with direct gaps over 1.2 eV, it missed the refractive index measured below the gap by 3% on average."}, "notes": ["In a magnet one shift for all transitions is crude, and those within an ion's own shell, which colour many such crystals, are missing. Local fields, which are strong in a molecule or a molecular ion, would lower the index most along its bonds, and can halve the birefringence, though they hardly changed a carbonate's.", "The onsets share the error of HSE06's gap. In our tests on nine magnetic oxides of copper, HSE06's gap was always wider than the measured one, by 1.4 eV on average.", "Coordinates of k are in the reciprocal axes of the conventional cell.", "The remaining notes are on the crystal's structure and ground state.", "Without a U, the gap in r²SCAN+rVV10 of a compound with moments on an open d shell can be several times too narrow.", "r²SCAN+rVV10 can choose the wrong magnetic order, or give one to a crystal that really has none."], "caution": "Some of these results are doubtful; see the notes after them.", "values": {"refractive_index_at_long_wavelengths": 1.83, "electronic_permittivity": 3.34, "refractive_index_at_589_nm": 1.91, "refractive_index_at_589_nm_by_polarisation": {"at 24° from a": 1.76, "at 47° from b": 1.79, "at 33° from c": 2.15}, "birefringence_at_long_wavelengths": 0.316, "birefringence_at_589_nm": 0.394, "abbe_number": null, "onset_of_direct_absorption_at_1_per_μm_eV": 3.87, "onset_above_band_gap_eV": 1.75, "onset_of_direct_absorption_at_10_per_μm_eV": 4.11, "direct_absorption_at_589_nm_per_μm": 0, "efficiency_of_an_ideal_solar_cell_0.5_μm_thick_by_direct_absorption_percent": 5.0}, "structure": {"cell": {"a": 6.922, "b": 9.531, "c": 12.252, "alpha": 99.93, "beta": 106.79, "gamma": 98.19}, "sites": [["N", "2i", 0.1374, 0.8346, 0.0145], ["N", "2i", 0.2554, -0.0002, 0.5899], ["N", "2i", 0.3316, 0.8829, 0.8917], ["H", "2i", 0.0433, 0.4972, 0.6049], ["H", "2i", 0.0611, 0.6903, 0.6341], ["H", "2i", 0.1366, 0.1935, 0.8613], ["H", "2i", 0.1619, 0.3809, 0.7498], ["H", "2i", 0.1337, 0.9749, 0.3589], ["H", "2i", 0.2336, 0.6122, 0.7327], ["H", "2i", 0.2279, 0.9348, 0.8475], ["H", "2i", 0.3165, 0.4435, 0.15], ["H", "2i", 0.3437, 0.5776, 0.419], ["H", "2i", 0.4457, 0.8573, 0.8597], ["H", "2i", 0.4662, 0.7538, 0.3133], ["H", "2i", 0.5178, 0.3704, 0.3632], ["Cu", "1a", 0, 0, 0], ["C", "2i", 0.0347, 0.2699, 0.8579], ["C", "2i", 0.0487, 0.3767, 0.7949], ["C", "2i", 0.0761, 0.5965, 0.6732], ["C", "2i", 0.0777, 0.521, 0.2072], ["C", "2i", 0.1087, 0.7371, 0.083], ["C", "2i", 0.2238, 0.5262, 0.1489], ["C", "2i", 0.2366, 0.1405, 0.2175], ["C", "2i", 0.2381, 0.6354, 0.0884], ["C", "2i", 0.2476, 0.0726, 0.4068], ["C", "2i", 0.2802, 0.8105, 0.9659], ["C", "2i", 0.318, 0.1706, 0.3482], ["C", "2i", 0.3279, 0.1031, 0.5279], ["C", "2i", 0.4657, 0.2958, 0.4111], ["C", "2i", 0.4741, 0.2275, 0.5924], ["C", "2i", 0.4576, 0.6754, 0.4675], ["O", "2i", 0.0658, 0.0489, 0.1703], ["O", "2i", 0.0686, 0.411, 0.2649], ["O", "2i", 0.1408, 0.8843, 0.5316], ["O", "2i", 0.3122, 0.0339, 0.6973], ["O", "2i", 0.3355, 0.2005, 0.1621], ["S", "2i", 0.4026, 0.6695, 0.0074]], "relaxed_in": "r²SCAN+rVV10", "starting_structure": "a measured one from the Crystallography Open Database"}, "ground_state": {"method": "r²SCAN+rVV10", "program": "dft", "energy_above_hull_meV_per_atom": 315, "magnetic_order": "ferromagnetic", "kind_of_order_is_decided_in_this_method": false}, "notes_on_the_results": {"notes": ["Every transition is moved up by 0.89 eV, which makes the least direct gap 2.14 eV, as in HSE06. The band gap in HSE06 is 2.12 eV, and without phonons nothing is absorbed between the two.", "The transition across r²SCAN+rVV10's least direct gap, at a point near k = (0.22, 0.08, −0.53), is forbidden or nearly so: its Kane energy 2|p|²/m is under 0.01 eV. The first transition at that point whose mean Kane energy is 1 eV or more lies 2.09 eV higher.", "Direct absorption that is under 1 per μm, but can still matter in a thick piece, begins at the least direct gap of 2.14 eV.", "Some polarisation reaches 1 per μm at 2.17 eV, but from 2.72 to 3.51 eV none does, and only at 4.16 eV do they all. The first polarisation lies at 38° from c and the last at 28° from a, 74° apart. In between, the strongest absorption falls back to 0.00 per μm, at 2.84 eV.", "Up to 9 eV, the mean ε₂, smoothed by 0.1 eV, has peaks of 4.6 at 4.7 eV, 5.3 at 5.7 eV, 1.9 at 6.8 eV and 1.5 at 8.6 eV.", "The mean index rises by 0.0425 from 656 to 486 nm, for an Abbe number of 21.4, which doesn't count, since the crystal absorbs at or near those wavelengths.", "Sunlight (AM1.5G) offers 12.2 mA/cm² above the band gap of 2.12 eV, of which a film 500 nm thick on a mirror, with no reflection at its front, absorbs 3.1. With only the radiative loss of a perfect absorber with that gap, a film's efficiency would be 5.0%.", "A weaker band lies below the main absorption, and the onset at 1 per μm may be either's.", "The remaining notes are on the crystal's structure and ground state.", "Its volume ends 5% smaller than in the measured structure from which it began. The calculation leaves out thermal and zero-point expansion.", "The magnetic order is undecided, since the lowest states are too close to rank with confidence."]}, "run_times": {"this_property": ["HSE06 single point with band energies (73 atoms, 12 k-points, bands at 7 k-points, spin-polarised): 73 s on 32 vCPUs (AMD EPYC).", "r²SCAN+rVV10 single point with independent-particle optics (73 atoms, 72 k-points, 36-point k-mesh for the optics, 312 bands, k·p interpolation between the k-points, spin-polarised): 3.4 min on 16 vCPUs (AMD EPYC).", "r²SCAN+rVV10 single point with independent-particle optics (73 atoms, 72 k-points, 1 k-point for the optics, 88 empty bands, spin-polarised): 2.5 min on 16 vCPUs (AMD EPYC).", "Together these used 2.2 vCPU-hours."]}}